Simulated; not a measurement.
{"formula": "In2ClF", "space_group": "P2_1/m", "property": "spin–orbit splittings at the band edges", "method": {"name": "r²SCAN with spin–orbit coupling", "program": "dft", "known_error": "In our tests on 11 semiconductors with no atom heavier than tellurium, r²SCAN's split-off energies were typically 5% under the measured ones (in Carrier and Wei, arXiv:cond-mat/0403409), while its gaps are usually too narrow, and its spin splittings have had only one test against measurement (Sakano et al., arXiv:1205.3005)."}, "notes": ["The bands, and so the gap, were made self-consistent with spin–orbit coupling, with no atom moved.", "The crystal has an inversion, which with time reversal keeps every level twofold, so no band's spins are split.", "Coordinates of k are in the reciprocal axes of the conventional cell."], "caution": "The crystal's structure or ground state is in some doubt; see the notes after the results.", "values": {"r²SCAN_gap_without_the_coupling_eV": 0.22, "r²SCAN_gap_with_the_coupling_eV": 0.21, "valence_top_at": "zone-boundary point k = (0, 0, 0.5)", "conduction_bottom_at": "near k = (0.5, 0.44, −0.5)", "valence_spin_splitting_meV": 0, "valence_spin_splitting_coefficient_α_eV_Å": 0, "conduction_spin_splitting_meV": 0, "conduction_spin_splitting_coefficient_α_eV_Å": 0}, "structure": {"cell": {"a": 6.403, "b": 3.94, "c": 7.513, "beta": 93.86}, "sites": [["In", "2e", 0.0532, 0.25, 0.1883], ["In", "2e", 0.3838, 0.25, 0.7822], ["Cl", "2e", 0.7719, 0.25, 0.5865], ["F", "2e", 0.4064, 0.25, 0.1141]], "relaxed_in": "r²SCAN+rVV10", "starting_structure": "a calculated one from the Alexandria database"}, "ground_state": {"method": "r²SCAN+rVV10", "program": "dft", "energy_above_hull_meV_per_atom": 41, "magnetic_order": "none"}, "notes_on_the_results": {"notes": ["Without the coupling, neither edge is a threefold level that lies clear of the other bands, so no split-off energy is given.", "The remaining notes are on the crystal's structure and ground state.", "In r²SCAN+rVV10, a gap as narrow as this crystal's is often half the real one, or less."]}, "run_times": {"this_property": ["r²SCAN single point, 2 runs (8 atoms): 10 s (54 k-points) and 13 s (210 k-points) on 4 vCPUs (Intel Xeon).", "r²SCAN single point with band energies (8 atoms, 120 k-points, bands at 210 k-points): 7 s on 16 vCPUs (Intel Xeon).", "r²SCAN single point with band energies, 2 runs (8 atoms, 120 k-points): 15 s (bands at 31 k-points) and 17 s (bands at 37 k-points) on 4 vCPUs (Intel Xeon).", "r²SCAN+SOC single point with band energies (8 atoms, 90 k-points, with a search for the band edges over many further k-points): 9 s on 16 vCPUs (Intel Xeon).", "Together these used 7.9 vCPU-minutes."]}}